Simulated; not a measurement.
{"property": "binding energies and charge levels of a defect pair", "host": "rutile SnO₂", "formula": "SnO2", "space_group": "P4_2/mnm", "defect": "F on a site of O next to In on a site of Sn", "symbol": "F_O–In_Sn", "method": "The defects' values and the gaps are calculated by DFT, and not measured. The main ones are the hybrid HSE06's, with PBE0's and r²SCAN's beside them where those were obtained. The program is the DFT code, a plane-wave PAW code, at 420 eV, with one mean-value k-point in each supercell. In every functional the cell is held at r²SCAN's lattice, and the host's sites and the distances between them are r²SCAN's. At each charge r²SCAN relaxed many starts in the small cell (sites, bonds made or broken, spins and random moves), and the best of those in the main cell. HSE06 then relaxed the best few at the charges that might be stable, with further starts where a carrier might settle on one atom. PBE0, whose gap is wider, relaxed HSE06's lowest states again. Charged cells have Kumagai and Oba's correction (Phys. Rev. B 89, 195205), by our own code, with the static permittivity. Band edges are the perfect crystal's in the same functional, a hybrid's from a coarse mesh plus r²SCAN's change to a fine one, and they aren't shifted to the measured gap. As a check of the size, r²SCAN's lowest structures were relaxed again in the large cell. There is no spin–orbit coupling, dispersion term or vibrational energy. Each run's spin is collinear and fixed. Open shells with no net spin were tried only on dangling bonds in a covalent crystal, or where some moments had turned over by themselves. Holes on separate anions were mostly tried only with parallel spins, so their net spin is undecided.", "known_error": "Against 60 measured levels of pairs, most of them in Si and none a deep one in an oxide, this method's HSE06 missed by 0.09 eV on average and by at most 0.42, so close levels or spins may be in the wrong order, and 14 of the 60 came out metastable or at or beyond a band's edge. Against 18 measured binding energies HSE06 missed by 0.21 eV on average and by at most 0.74, nearly always binding too strongly. Other functionals' values weren't checked against measurements. Levels in wide-gap oxides and nitrides are probably less sure, since they move with the share of exact exchange. The large cell moved about 95% of r²SCAN's levels and bindings by 0.09 eV or less, though it tends to move a layered host's further. Searching 61 defects again, with three times the random moves, found a lower state in HSE06 for 5 of them, by 0.2 to 0.5 eV, and at 7 of 183 stable charges.", "definitions": "The two parts are nearest neighbours of their kinds of site, and an interstitial lies beside its partner or on an atom beside it. A binding energy is the separate parts' energy less the pair's, so it's positive where they attract. At a fixed charge the parts share it in the cheapest way that their counted states allow, which may leave a hole (h⁺) or an electron (e⁻) to the crystal. At a given Fermi level each has its own stable charge, and electrons come and go at that level. A neutral defect is the lowest of its neutral state and its charged ones with their carriers given to the crystal, at the band's edge or self-trapped. Each charge has the lowest sites, shape and spin that were found for it, so a level may join states on unlike sites. Levels are thermodynamic. Stable charges, structures and unlabelled values are HSE06's. A level at or just beyond an edge is of a localised state, and may lie inside the real gap, above all where HSE06's is too narrow. Another functional's values are for the same charges, from its own valence band, and may lie outside its own gap. They're left out where no such state was obtained in it, or its lowest isn't counted. A state isn't counted if a carrier has over 30% of its weight spread on the far half of the atoms, so shallow, hydrogen-like levels are missing, and such a donor or acceptor shows as charged across the gap. Nor is one in which the host breaks down at an extreme charge, by joining its anions with more holes than the parts bring or by further atoms leaving their sites, though most that have a milder charge's shape do count, as do most pairs with v_O at +2. Such states weren't searched in full. A state's energy is its cell's less the perfect cell's, with its electrons exchanged at the valence band's top and no reservoir for its atoms. Its nearest atoms are in Å from its middle. An atom's moment is the spin in its share of the cell, which can be a neighbour's dangling bond's. A small v is a vacancy.", "notes_with_values_in_HSE06_unless_they_name_another_method": [], "band_gap_eV": {"HSE06": 2.84, "PBE0": 3.55, "r2SCAN": 1.77}, "binding_energies": {"at_fixed_charge": [{"reaction": "F_O(+1) + In_Sn(0) → F_O–In_Sn(+1)", "binding_eV": {"HSE06": 0.44, "PBE0": 0.44}}, {"reaction": "F_O(+1) + In_Sn(-1) → F_O–In_Sn(0)", "binding_eV": {"HSE06": 0.72, "PBE0": 0.72, "r2SCAN": 0.73, "r2SCAN_in_the_large_cell": 0.72}}], "by_fermi_level_in_HSE06": [{"fermi_level": "the valence band's top", "reaction": "F_O(+1) + In_Sn(+1) + e⁻ → F_O–In_Sn(+1)", "binding_eV": {"HSE06": 0.17}}, {"fermi_level": "mid-gap", "reaction": "F_O(+1) + In_Sn(-1) → F_O–In_Sn(0)", "binding_eV": {"HSE06": 0.72}}, {"fermi_level": "the conduction band's bottom", "reaction": "F_O(+1) + In_Sn(-1) → F_O–In_Sn(0)", "binding_eV": {"HSE06": 0.72}}], "between_neutral_defects_in_HSE06": {"binding_eV": {"HSE06": 3.03}, "with_their_carriers_in_the_crystal": ["F_O(+1)"]}, "further_apart_in_r2SCAN": {"charge": 0, "about": "Some pairings beyond nearest neighbours, on the nearest pair's kinds of site, each relaxed once at its spin, with no search. A negative energy means that it's bound more strongly.", "pairings": [{"sites_apart_Å": 3.61, "energy_above_the_nearest_pair_eV": {"r2SCAN": 0.4}}, {"sites_apart_Å": 3.81, "energy_above_the_nearest_pair_eV": {"r2SCAN": 0.34}}, {"sites_apart_Å": 4.26, "energy_above_the_nearest_pair_eV": {"r2SCAN": 0.42}}, {"sites_apart_Å": 4.26, "energy_above_the_nearest_pair_eV": {"r2SCAN": 0.43}}, {"sites_apart_Å": 4.67, "energy_above_the_nearest_pair_eV": {"r2SCAN": 0.32}}, {"sites_apart_Å": 4.83, "energy_above_the_nearest_pair_eV": {"r2SCAN": 0.4}}, {"sites_apart_Å": 4.83, "energy_above_the_nearest_pair_eV": {"r2SCAN": 0.41}}]}}, "stable_charges_in_HSE06": [1, 0], "charge_transition_levels": [{"transition": "(+1/0)", "above_valence_band_eV": {"HSE06": 0.25, "PBE0": 0.63}, "below_conduction_band_in_HSE06_eV": 2.6}], "parts_alone": {"F_O": {"stable_charges_in_HSE06": [1], "charge_transition_levels": []}, "In_Sn": {"stable_charges_in_HSE06": [1, 0, -1], "charge_transition_levels": [{"transition": "(+1/0)", "above_valence_band_eV": {"HSE06": 0.27, "PBE0": 0.66}, "below_conduction_band_in_HSE06_eV": 2.57}, {"transition": "(0/-1)", "above_valence_band_eV": {"HSE06": 0.53, "PBE0": 0.92}, "below_conduction_band_in_HSE06_eV": 2.31}]}}, "states": [{"method": "HSE06", "charge": 2, "stable_for_fermi_levels_eV": null, "net_spin_μB": 2, "structure": "One F lies on a 3-fold site of O, with 2 Sn at 2.17 to 2.19 Å, 1 In at 2.31 Å and 1 O at 2.67 Å. One In lies 0.33 Å from a 6-fold site of Sn, with 5 O at 2.02 to 2.29 Å and 1 F at 2.31 Å. Those two atoms are 2.31 Å apart. Its largest moments, in μB, are 0.91 on O and 0.91 on O.", "energy_eV": {"HSE06": 185.487}, "of_which_Kumagai_Oba_correction_eV": 0.547}, {"method": "HSE06", "charge": 1, "stable_for_fermi_levels_eV": [0.0, 0.25], "net_spin_μB": 1, "structure": "One F lies on a 3-fold site of O, with 2 Sn at 2.16 to 2.17 Å, 1 In at 2.32 Å and 1 O at 2.69 Å. One In lies on a 6-fold site of Sn, with 5 O at 2.05 to 2.29 Å and 1 F at 2.32 Å. Those two atoms are 2.32 Å apart. Its largest moments, in μB, are 0.90 on O.", "energy_eV": {"HSE06": 185.206}, "of_which_Kumagai_Oba_correction_eV": 0.13, "nearest_atoms": ["F -0.56 -0.56 -0.84", "In 0.56 0.56 0.84", "O 1.34 1.35 -0.89", "O 1.36 1.36 2.57", "O -1.13 1.81 0.84", "O 1.83 -1.11 0.84", "Sn 0.46 0.46 -2.45", "Sn -2.10 -2.10 -0.77", "O -0.56 -0.56 2.48", "O -1.07 -2.91 -2.34", "O -2.91 -1.08 -2.34", "O -1.09 1.80 -2.36", "O 1.81 -1.07 -2.36"], "next_state_found": {"method": "HSE06", "higher_by_eV": {"HSE06": 0.14}, "net_spin_μB": 1, "structure": "One F lies on a 3-fold site of O, with 2 Sn at 2.16 to 2.17 Å, 1 In at 2.21 Å and 2 O at 2.68 to 2.78 Å. One In lies on a 6-fold site of Sn, with 5 O at 2.09 to 2.21 Å and 1 F at 2.21 Å. Those two atoms are 2.21 Å apart. Its largest moments, in μB, are 0.88 on O."}}, {"method": "HSE06", "charge": 0, "stable_for_fermi_levels_eV": [0.25, 2.84], "net_spin_μB": 0, "structure": "One F lies on a 3-fold site of O, with 2 Sn at 2.15 to 2.16 Å, 1 In at 2.30 Å and 1 O at 2.67 Å. One In lies on a 6-fold site of Sn, with 5 O at 2.08 to 2.14 Å and 1 F at 2.30 Å. Those two atoms are 2.30 Å apart.", "energy_eV": {"HSE06": 185.451}, "of_which_Kumagai_Oba_correction_eV": 0, "nearest_atoms": ["F -0.52 -0.52 -0.88", "In 0.52 0.52 0.88", "O 1.41 1.41 2.54", "O -1.07 1.91 0.80", "O 1.92 -1.06 0.80", "O 1.37 1.37 -0.86", "O -0.49 -0.49 2.47", "Sn -2.04 -2.04 -0.79", "Sn 0.52 0.52 -2.46", "O -1.02 -2.86 -2.36", "O -2.86 -1.03 -2.36", "O -1.02 1.87 -2.38", "O 1.87 -1.02 -2.38"], "next_state_found": {"method": "HSE06", "higher_by_eV": {"HSE06": 0.1}, "net_spin_μB": 0, "structure": "One In lies on a 6-fold site of Sn, with 5 O at 2.05 to 2.13 Å and 1 F at 2.26 Å. One F lies on a 3-fold site of O, with 2 Sn at 2.16 Å, 1 In at 2.26 Å and 1 O at 2.54 Å. Those two atoms are 2.26 Å apart."}}], "search": {"charges_tried": [-2, -1, 0, 1, 2], "r2SCAN_relaxations_in_the_small_cell": 217, "r2SCAN_relaxations_in_the_main_cell": 11, "HSE06_relaxations": 10}, "host_crystal": {"lattice": "relaxed in r²SCAN", "primitive_cell_Å": ["0.0000 0.0000 3.2003", "4.7600 0.0000 0.0000", "0.0000 4.7600 0.0000"], "atoms_Å": ["Sn 0.0000 0.0000 0.0000", "Sn 2.3800 2.3800 1.6002", "O 1.4560 1.4560 0.0000", "O 3.3040 3.3040 0.0000", "O 0.9240 3.8361 1.6002", "O 3.8361 0.9240 1.6002"], "static_permittivity_in_r2SCAN_xx_yy_zz": [11.9, 11.9, 9.6], "supercells": {"small": {"atoms": 72, "nearest_image_Å": 9.6}, "main": {"atoms": 120, "nearest_image_Å": 12.4, "matrix": [[-2, 2, -1], [2, -1, -2], [-2, -2, 1]], "k_point": [0.188, -0.23, 0.25]}, "large": {"atoms": 288, "nearest_image_Å": 16.5}}}, "run_times": ["search of many r²SCAN relaxations, four at a time, in the small cell, 8 runs (72 atoms): 299 to 1,411 s each on 16 vCPUs (AMD EPYC, Intel Xeon).", "r²SCAN relaxation, in the main cell, 19 runs: 38 to 186 s each on 8 vCPUs (AMD EPYC).", "HSE06 band edges, in the primitive cell (6 atoms): 9 s on 32 vCPUs (AMD EPYC).", "r²SCAN band edges, in the primitive cell, 2 runs (6 atoms): 8 s each on 32 vCPUs (AMD EPYC).", "HSE06 relaxation, in the main cell, 11 runs: 6 to 16 s each on one H100.", "r²SCAN relaxation, in the large cell, 2 runs: 4 to 5 s each on one H100.", "PBE0 relaxation, in the main cell, 3 runs: 5 to 8 s each on one H100.", "PBE0 band edges, in the primitive cell (6 atoms): 8 s on 32 vCPUs (AMD EPYC)."]}